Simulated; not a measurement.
{"formula": "Rb2Bi2(SeO3)3F2", "space_group": "Cm", "property": "point defect", "of": {"defect": "N on O's site", "site": ["O", "2a", 0.9415, 0, 0.4246]}, "method": {"name": "DD-RSH-CAM supercell at one k-point, with the atoms held where r²SCAN left them after a search in PBEsol, and corrected for its size", "program": "VASP 6.6.1, with our DFT code for the band gap and the permittivities, and pydefect 0.10.1 for the correction", "known_error": "Four deep acceptors' levels were 0.4 to 1.2 eV deeper than measured."}, "notes": ["Only the nearest neighbours are listed, so longer bonds may be left out.", "In our tests on nine oxides of Zn, Cd or main-group metals, DD-RSH-CAM's gap was always wider than the measured one, by 0.7 eV on average. So this gap may be too wide, and levels may lie nearer one edge or both than is given.", "The remaining notes are on the crystal's structure and ground state.", "With spin–orbit coupling a gap in r²SCAN is usually too narrow, so it needn't be nearer the real one than the gap without."], "caution": "Some of these results are doubtful; see the notes after them.", "values": {"host_band_gap_eV": 5.94, "transition_levels": [{"charges": "0/-1", "above_valence_band_eV": 2.65, "below_conduction_band_eV": 3.29}]}, "structure": {"cell": {"a": 13.189, "b": 5.971, "c": 7.719, "beta": 92.91}, "sites": [["Rb", "2a", 0, 0, 0], ["Rb", "2a", 0.4246, 0, 0.3419], ["Bi", "2a", 0.1151, 0, 0.5226], ["Bi", "2a", 0.7115, 0, 0.1821], ["Se", "2a", 0.3088, 0, 0.8973], ["Se", "2a", 0.6117, 0, 0.7498], ["Se", "2a", 0.8432, 0, 0.5623], ["O", "2a", 0.1878, 0, 0.8135], ["O", "2a", 0.5843, 0, 0.9635], ["O", "2a", 0.9415, 0, 0.4246], ["O", "4b", 0.0378, 0.2849, 0.6683], ["O", "4b", 0.2723, 0.2842, 0.4775], ["O", "4b", 0.3092, 0.2237, 0.0357], ["F", "4b", 0.0973, 0.2522, 0.2669]], "relaxed_in": "r²SCAN", "starting_structure": "a measured one from the Crystallography Open Database"}, "ground_state": {"method": "r²SCAN", "program": "our DFT code", "energy_above_hull_meV_per_atom": 0, "magnetic_order": "none"}, "notes_on_the_results": {"notes": ["Charges from +1 to −1 were calculated, in a supercell of 54 atoms whose images lie 9.8 Å apart. There, at one mean-value k-point, away from Γ, VASP relaxed eleven defect structures with PBEsol, and then, with r²SCAN, the best at each charge that the defect held. A relaxation stops, often at its first step in the second functional, once it is predicted to gain under 4 meV more in the first or 8 meV in the second, and that gain is counted. One that runs out of steps may have up to 50 meV left. The size correction (after Kumagai and Oba) uses a static permittivity of 11 to 39 by axis. Of three sites it is on the one that is lowest at a charge of −1, by 0.15 and 0.25 eV in PBEsol. Its other charges were started only there, and on another site its levels may differ. Of the six sites that O has, only three were calculated.", "VASP then ran DD-RSH-CAM on three of the defect's structures and on the perfect cell, with the atoms held. Those are the states that were stable in r²SCAN or might become so, and the hybrid hasn't tested any other charge. The valence-band top is the perfect cell's highest level, moved by r²SCAN's step from its k-point to the true top, and the gap of 5.9 eV is DD-RSH-CAM's by our DFT code. These values leave out spin–orbit coupling, which narrows the ground state's gap by 0.69 eV. DD-RSH-CAM's share of exact exchange falls from 100% at short range to 28% at long range, which is the inverse of the crystal's electronic permittivity, and is half way between at 0.4 Å.", "As the Fermi level rises through the gap, the defect's charge goes from 0 to −1. (0/−1) lies 2.65 eV above the valence-band top and 3.29 eV below the conduction-band bottom. No positive state was found to be stable in the gap (though the crossing (+1/0) lies only 0.02 eV inside the valence band).", "Counting from the valence-band top, the study from r²SCAN's energies, in HSE06's gap of 4.5 eV, has (0/−1) at 1.49 eV. That puts (0/−1) 3.04 eV below HSE06's conduction-band bottom.", "At a charge of −1, it has 1 Se at 1.71 Å and 1 Bi at 2.23 Å, where O had 1 Se at 1.72 Å and 1 Bi at 2.37 Å. At a charge of 0, with one unpaired electron and 76% of the atoms' spin on one N, it has 1 Se at 1.80 Å and 1 Bi at 2.39 Å, where O had 1 Se at 1.72 Å and 1 Bi at 2.37 Å.", "At a charge of +1, DD-RSH-CAM leaves a force of 1.6 eV/Å, net of any in the perfect cell, on an atom of a localised state that misses being stable by 0.02 eV, so that state might gain up to some tenths of an eV by relaxing.", "The remaining notes are on the crystal's structure and ground state.", "Without spin–orbit coupling, a wide gap in r²SCAN of an oxide of Bi is typically within about 10% of the measured edge of absorption."]}, "run_times": {"this_property": ["Our DFT code, r²SCAN DFPT permittivity and Born charges with their ground state (18 atoms, 36 k-points, further k-points of its own for the field's response): 30 s on 16 vCPUs (AMD EPYC).", "Our DFT code, RPA@r²SCAN dielectric matrix at one q-point with its ground state (18 atoms, 3 k-points, 1,266 empty bands, 150 eV screening cutoff): 52 s on 16 vCPUs (Intel Xeon).", "Our DFT code, DD-RSH-CAM single point (18 atoms, 30 k-points): 76 s on 16 vCPUs (AMD EPYC).", "Our DFT code, DD-RSH-CAM's screened stand-in single point with band energies (18 atoms, 30 k-points, bands at 3 k-points): 1.7 min on 16 vCPUs (AMD EPYC).", "Our DFT code, r²SCAN single point (18 atoms, 36 k-points): 13 s on 4 vCPUs (AMD EPYC).", "Our DFT code, HSE06 single point with band energies (18 atoms, 30 k-points, bands at 3 k-points): 82 s on 16 vCPUs (AMD EPYC).", "Our DFT code, r²SCAN single point with band energies (18 atoms, 75 k-points, bands at 4 k-points): 53 s on 4 vCPUs (Intel Xeon).", "Our DFT code, r²SCAN DFPT Γ-point phonons, permittivity and Born charges with their ground state (18 atoms, 36 k-points, further k-points of its own for the field's response): 70 s on 16 vCPUs (AMD EPYC).", "pydefect, finite-size charge corrections, 12 runs: 2 to 3 s each on 4 vCPUs, summing to 28 s.", "Its runs, timed or not, include those on the perfect crystal, and the semilocal search for the defect's structures."]}}